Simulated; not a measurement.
{"material": "amorphous Al₂Hf₂O₇ on GaSb", "family": "amorphous insulators on silicon, germanium and other cubic channels", "design": {"channel": "GaSb", "host": "Hf", "guest": "Al", "share": 0.5, "nitrogen": 0}, "what": "one cell of amorphous Al₂Hf₂O₇", "formula": "Al20Hf20O70", "method": "Quenched from the melt with the learned potential PET-MAD, which also gave the vibrations, and relaxed with its cell in r²SCAN (our DFT code). The gap with vibrations is from one snapshot, so its difference from the gap at rest is noisy. A gap is at Γ. It passes over one filled level for every 20 anions, and up to as many empty ones that are spread over fewer than ten atoms. The optical permittivity is from r²SCAN in VASP.", "check_against_measurements": {"summary": "This method failed its check, against internal photoemission from one group on 12 channels and photoemission from seven groups on silicon. Between channels, a change in the insulator's conduction edge over the channel's valence edge was 0.68 eV off (root mean square), where 0.5 was allowed and predicting no change gives 0.70. A change of insulator was 0.69 eV off for electrons, against 0.64, and 0.87 for holes, against 0.92. Without silica, both were about twice as far off as predicting no change. Against internal photoemission, the conduction edges of insulators other than silica lay 0.5 eV too low on silicon, on average, and 0.5 eV too high on germanium. Barriers for holes were 0.7 eV too high on average, and Al₂O₃'s and HfO₂'s on silicon 0.9 to 2.3 eV too high. Nine of the alloy channels weren't compared, SiGe among them. The channel's gap, which the barrier for electrons subtracts, is unchecked, as are the density, the permittivity and the bonds.", "properties": {}}, "caveats": ["By our own rule, a cell is partly crystallised if its cations' strongest Bragg peak is over half a perfect crystal's. Glassy ones have 0.15 to 0.4 of it, and some lie between.", "The hybrid's gaps of these glasses can miss those of real films by about 2 eV either way. Silica's is 9.9 eV against a measured 8.9 (Afanas'ev and Stesmans, 2000)."], "quench_ps": 14.1, "partly_crystallised": false, "density_g_cm3": 6.35, "optical_permittivity_zz": 3.397, "gap_ev": {"r2scan": 4.904, "hse06": 5.975, "dielectric_dependent_pbe0": 7.151, "dielectric_dependent_pbe0_with_vibrations": 6.899}, "cations": {"Al": {"anions_around": 4.55, "median_bond_angstrom": 1.807}, "Hf": {"anions_around": 6.3, "median_bond_angstrom": 2.112}}, "largest_force_left_ev_angstrom": 0.035, "structure_from_learned_potential": {"lattice_angstrom": [[11.104, 0.0, 0.0], [0.0, 11.104, 0.0], [0.0, 0.0, 11.104]], "sites_fractional": [["Al", 0.8036, 0.0852, 0.2754], ["O", 0.5436, 0.5165, 0.6985], ["O", 0.5083, 0.0862, 0.8491], ["Al", 0.7597, 0.2587, 0.68], ["O", 0.274, 0.4032, 0.3376], ["O", 0.5538, 0.6606, 0.4867], ["O", 0.6105, 0.8568, 0.0518], ["Hf", 0.3817, 0.7162, 0.4901], ["O", 0.6642, 0.7559, 0.2496], ["O", 0.1622, 0.3473, 0.5446], ["O", 0.4735, 0.36, 0.8904], ["O", 0.0439, 0.3158, 0.2139], ["O", 0.7717, 0.0911, 0.4333], ["O", 0.5077, 0.265, 0.3025], ["Hf", 0.2378, 0.9354, 0.6147], ["Al", 0.8737, 0.0213, 0.9708], ["Hf", 0.1618, 0.4994, 0.4354], ["O", 0.6373, 0.7748, 0.7853], ["Al", 0.3905, 0.3559, 0.2422], ["Hf", 0.34, 0.2788, 0.0049], ["O", 0.3737, 0.0288, 0.6833], ["Al", 0.6924, 0.7278, 0.0981], ["Al", 0.5153, 0.113, 0.6817], ["O", 0.7939, 0.2704, 0.8325], ["Hf", 0.2039, 0.6062, 0.7093], ["O", 0.1123, 0.8339, 0.2219], ["O", 0.7337, 0.5424, 0.3882], ["O", 0.0525, 0.5621, 0.6254], ["O", 0.5281, 0.3781, 0.4982], ["Hf", 0.987, 0.7351, 0.9563], ["Hf", 0.5587, 0.9089, 0.2338], ["O", 0.1871, 0.6959, 0.8683], ["O", 0.2983, 0.4749, 0.7631], ["O", 0.7963, 0.4024, 0.6124], ["Al", 0.9467, 0.2653, 0.8597], ["Al", 0.785, 0.5205, 0.0054], ["O", 0.5235, 0.2094, 0.0653], ["Hf", 0.9837, 0.3116, 0.5615], ["O", 0.6022, 0.8929, 0.4121], ["O", 0.609, 0.2435, 0.7161], ["O", 0.9381, 0.7167, 0.7784], ["Hf", 0.6279, 0.2341, 0.911], ["Al", 0.9082, 0.2609, 0.1446], ["O", 0.9807, 0.906, 0.0321], ["O", 0.5422, 0.1152, 0.5201], ["Al", 0.4673, 0.237, 0.4578], ["Al", 0.1765, 0.6882, 0.2029], ["Hf", 0.3466, 0.7222, 0.949], ["Hf", 0.8105, 0.8267, 0.7044], ["O", 0.9587, 0.312, 0.0055], ["Al", 0.0163, 0.9627, 0.1842], ["O", 0.2666, 0.7164, 0.3481], ["O", 0.2804, 0.1416, 0.9189], ["Hf", 0.8965, 0.5441, 0.3094], ["Hf", 0.7253, 0.7397, 0.4245], ["Al", 0.2516, 0.2241, 0.5935], ["O", 0.7709, 0.2456, 0.2263], ["Hf", 0.2393, 0.9135, 0.325], ["O", 0.8869, 0.7124, 0.3493], ["O", 0.389, 0.2636, 0.6595], ["O", 0.0845, 0.6435, 0.0735], ["O", 0.4135, 0.883, 0.9022], ["O", 0.7414, 0.5506, 0.8444], ["O", 0.4844, 0.6071, 0.9131], ["O", 0.4316, 0.4366, 0.118], ["O", 0.8328, 0.6964, 0.036], ["O", 0.1407, 0.1249, 0.6512], ["O", 0.31, 0.7061, 0.1139], ["O", 0.9676, 0.946, 0.6697], ["O", 0.6468, 0.9922, 0.6805], ["O", 0.9766, 0.1083, 0.8728], ["O", 0.6532, 0.0569, 0.2215], ["Hf", 0.6162, 0.9367, 0.8821], ["O", 0.0935, 0.5618, 0.2737], ["O", 0.6787, 0.3846, 0.0047], ["Hf", 0.8959, 0.5381, 0.7354], ["Hf", 0.9415, 0.0235, 0.4962], ["O", 0.9931, 0.3608, 0.7419], ["O", 0.6444, 0.584, 0.0732], ["O", 0.9081, 0.0956, 0.1261], ["O", 0.3526, 0.8951, 0.4749], ["O", 0.023, 0.1816, 0.4309], ["O", 0.7975, 0.8829, 0.5279], ["O", 0.1429, 0.0559, 0.241], ["O", 0.8089, 0.9067, 0.8694], ["O", 0.2049, 0.3974, 1.0], ["O", 0.9163, 0.9734, 0.3117], ["O", 0.7753, 0.6533, 0.6145], ["Al", 0.4338, 0.3994, 0.7367], ["Al", 0.6122, 0.2116, 0.195], ["O", 0.1213, 0.9475, 0.4719], ["O", 0.2976, 0.2402, 0.1788], ["O", 0.2917, 0.762, 0.6499], ["O", 0.8775, 0.1718, 0.6178], ["Al", 0.5398, 0.4787, 0.0133], ["O", 0.1888, 0.9475, 0.7975], ["Al", 0.6612, 0.0037, 0.5138], ["Al", 0.3403, 0.0171, 0.8457], ["Hf", 0.1677, 0.219, 0.3087], ["Al", 0.6046, 0.6212, 0.8032], ["O", 0.3888, 0.9414, 0.232], ["O", 0.307, 0.184, 0.4452], ["O", 0.9774, 0.4404, 0.4341], ["O", 0.7184, 0.0804, 0.9633], ["Al", 0.0621, 0.037, 0.763], ["O", 0.8729, 0.4779, 0.1428], ["O", 0.9545, 0.5304, 0.9195], ["Hf", 0.6417, 0.4987, 0.5398], ["Hf", 0.0587, 0.4598, 0.0682], ["O", 0.2904, 0.5682, 0.5392]]}, "structure_after_r2scan": {"lattice_angstrom": [[10.794, 0.019, 0.019], [0.019, 11.18, 0.04], [0.019, 0.04, 11.332]], "sites_fractional": [["Al", 0.8024, 0.0849, 0.2789], ["O", 0.5475, 0.511, 0.6999], ["O", 0.5049, 0.0867, 0.849], ["Al", 0.7588, 0.2589, 0.683], ["O", 0.274, 0.3996, 0.3406], ["O", 0.5581, 0.6627, 0.4916], ["O", 0.6088, 0.8559, 0.0497], ["Hf", 0.3855, 0.7277, 0.4889], ["O", 0.6655, 0.7552, 0.2456], ["O", 0.164, 0.346, 0.5485], ["O", 0.4696, 0.3573, 0.8926], ["O", 0.0443, 0.3181, 0.2108], ["O", 0.7662, 0.0865, 0.4327], ["O", 0.5099, 0.2662, 0.3002], ["Hf", 0.2318, 0.9371, 0.615], ["Al", 0.8761, 0.0174, 0.9696], ["Hf", 0.1636, 0.4967, 0.4423], ["O", 0.6372, 0.7717, 0.787], ["Al", 0.3887, 0.3568, 0.2405], ["Hf", 0.3385, 0.2692, 0.0083], ["O", 0.3676, 0.0322, 0.6846], ["Al", 0.6897, 0.7255, 0.0959], ["Al", 0.5109, 0.1162, 0.6827], ["O", 0.7943, 0.2716, 0.8319], ["Hf", 0.2038, 0.6131, 0.7069], ["O", 0.1167, 0.8381, 0.222], ["O", 0.7373, 0.5453, 0.3924], ["O", 0.0523, 0.5601, 0.6241], ["O", 0.5301, 0.3758, 0.4979], ["Hf", 0.9938, 0.7326, 0.9564], ["Hf", 0.5577, 0.9096, 0.2279], ["O", 0.1875, 0.6947, 0.87], ["O", 0.3, 0.4826, 0.756], ["O", 0.7973, 0.3998, 0.6133], ["Al", 0.9505, 0.2659, 0.8611], ["Al", 0.7842, 0.521, 0.0083], ["O", 0.5228, 0.2066, 0.0649], ["Hf", 0.9816, 0.3099, 0.5622], ["O", 0.5966, 0.8927, 0.4056], ["O", 0.6058, 0.2436, 0.7201], ["O", 0.9441, 0.7143, 0.7805], ["Hf", 0.6279, 0.2329, 0.911], ["Al", 0.9121, 0.2542, 0.141], ["O", 0.9818, 0.902, 0.0334], ["O", 0.5403, 0.1174, 0.5234], ["Al", 0.4711, 0.2372, 0.4519], ["Al", 0.1831, 0.6936, 0.2059], ["Hf", 0.3503, 0.7223, 0.9486], ["Hf", 0.8112, 0.8208, 0.7042], ["O", 0.9546, 0.3124, 0.0046], ["Al", 0.0166, 0.9633, 0.1828], ["O", 0.2863, 0.7321, 0.3405], ["O", 0.2733, 0.1346, 0.9254], ["Hf", 0.9028, 0.5455, 0.3084], ["Hf", 0.7249, 0.7409, 0.4165], ["Al", 0.2525, 0.2212, 0.5946], ["O", 0.774, 0.2428, 0.226], ["Hf", 0.241, 0.9205, 0.3273], ["O", 0.8914, 0.7128, 0.3492], ["O", 0.3851, 0.2624, 0.6689], ["O", 0.0875, 0.6415, 0.0811], ["O", 0.4131, 0.8826, 0.8973], ["O", 0.7431, 0.5468, 0.8498], ["O", 0.4844, 0.6025, 0.9102], ["O", 0.4286, 0.4341, 0.1171], ["O", 0.8317, 0.6942, 0.0295], ["O", 0.1331, 0.1259, 0.6485], ["O", 0.3167, 0.7101, 0.1108], ["O", 0.9672, 0.9441, 0.6656], ["O", 0.6392, 0.9888, 0.6794], ["O", 0.9758, 0.1088, 0.8726], ["O", 0.6527, 0.0567, 0.2187], ["Hf", 0.6149, 0.9362, 0.8788], ["O", 0.1014, 0.5754, 0.2903], ["O", 0.6793, 0.3823, 0.0064], ["Hf", 0.8975, 0.5364, 0.7377], ["Hf", 0.9385, 0.0228, 0.4955], ["O", 0.9956, 0.3571, 0.7418], ["O", 0.64, 0.5823, 0.0754], ["O", 0.9123, 0.0925, 0.1225], ["O", 0.3522, 0.905, 0.4787], ["O", 0.0181, 0.1829, 0.4307], ["O", 0.7915, 0.8771, 0.5294], ["O", 0.1408, 0.0598, 0.2443], ["O", 0.8125, 0.9063, 0.8643], ["O", 0.2065, 0.3926, 0.9932], ["O", 0.915, 0.9731, 0.3106], ["O", 0.7769, 0.6453, 0.6273], ["Al", 0.4337, 0.3963, 0.7405], ["Al", 0.6124, 0.2111, 0.192], ["O", 0.1172, 0.9493, 0.4707], ["O", 0.2955, 0.2406, 0.1807], ["O", 0.2912, 0.7675, 0.6485], ["O", 0.8729, 0.1691, 0.6175], ["Al", 0.5372, 0.4763, 0.0126], ["O", 0.183, 0.948, 0.7963], ["Al", 0.6537, 0.9987, 0.5145], ["Al", 0.3345, 0.0166, 0.8447], ["Hf", 0.1649, 0.2212, 0.3111], ["Al", 0.6068, 0.6176, 0.8012], ["O", 0.3886, 0.9574, 0.2308], ["O", 0.3073, 0.1848, 0.4475], ["O", 0.9772, 0.4364, 0.433], ["O", 0.7185, 0.0773, 0.9615], ["Al", 0.0548, 0.0383, 0.7599], ["O", 0.8753, 0.4857, 0.1433], ["O", 0.9632, 0.5306, 0.9192], ["Hf", 0.6433, 0.4984, 0.5409], ["Hf", 0.0601, 0.4597, 0.062], ["O", 0.2891, 0.581, 0.5349]]}, "run_times": ["r²SCAN and HSE06 on the channel's crystal in our DFT code (8 atoms): 64 s on 16 vCPUs (AMD EPYC).", "melt, quench and vibrations of the glass with PET-MAD, 6 runs (110 atoms): 1,183 to 3,055 s each on 4 vCPUs (AMD EPYC, Intel Xeon).", "r²SCAN relaxation of the glass in our DFT code, 6 runs (110 atoms): 103 to 421 s each on 16 vCPUs (AMD EPYC, Intel Xeon).", "levels of the glass in our DFT code, once with HSE06 and twice with dielectric-dependent PBE0, 6 runs (110 atoms): 289 to 497 s each on 16 vCPUs (AMD EPYC).", "melt and quench of the insulator on the channel with PET-MAD, 10 runs (265 atoms): 516 to 1,347 s each on 16 vCPUs (AMD EPYC, Intel Xeon).", "r²SCAN relaxation of the stack in our DFT code, 10 runs (265 atoms): 370 to 1,816 s each on 16 vCPUs (AMD EPYC, Intel Xeon)."]}